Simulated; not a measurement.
{"formula": "Bi2VSe4", "space_group": "C2/m", "property": "Bader charges", "method": {"name": "r²SCAN+rVV10, with Bader's analysis of the density", "program": "our DFT code", "known_error": "In our tests on over 100 crystals, our DFT code's and VASP's mean charges of an element differed by 0.01 e in the median, and by about 0.3 e at most, in perchlorates, where our DFT code's match a calculation with all the electrons."}, "notes": ["Sites are numbered by element in the order of the structure's list, and are given only where an element's atoms differ by 0.05 e or more.", "A Bader charge is not an oxidation state: in a salt it's usually smaller, and in an alloy it also counts how the atoms share the space.", "Our own script averages the atoms' charges, and gives any maximum of the density on a bond between two like atoms of a non-metal or metalloid to those atoms.", "The values leave out spin–orbit coupling.", "The remaining notes are on the crystal's structure and ground state.", "The ground state's two gaps alone don't show whether spin–orbit coupling has inverted the bands.", "Without spin–orbit coupling, the gap in r²SCAN+rVV10 of a compound of Pb, Bi or Po can be far wider than the real one, as it is in PbTe and Bi₂Te₃.", "With spin–orbit coupling a gap in r²SCAN+rVV10 is usually too narrow, unless the bands are inverted, so it needn't be nearer the real one than the gap without.", "r²SCAN+rVV10 can choose the wrong magnetic order, or give one to a crystal that really has none."], "caution": "The crystal's structure or ground state is in some doubt; see the notes after the results.", "values": {"mean_charges_e": {"Bi": 1.14, "V": 1.22, "Se": -0.87}, "charges_of_unlike_sites_e": {"Se1": -0.94, "Se2": -0.81, "Se3": -0.89, "Se4": -0.84}, "mean_basin_volumes_Å3": {"Bi": 24.4, "V": 12.5, "Se": 30.2}}, "structure": {"cell": {"a": 13.018, "b": 4.021, "c": 15.328, "beta": 114.78}, "sites": [["Bi", "4i", 0.152, 0, 0.371], ["Bi", "4i", 0.209, 0, 0.8574], ["V", "2a", 0, 0, 0], ["V", "2d", 0, 0.5, 0.5], ["Se", "4i", 0.1496, 0, 0.5535], ["Se", "4i", 0.1593, 0, 0.1739], ["Se", "4i", 0.3872, 0, 0.0377], ["Se", "4i", 0.4873, 0, 0.3213]], "relaxed_in": "r²SCAN+rVV10", "starting_structure": "a guess, made by putting other elements into another crystal's structure, and relaxing or resizing it with learned potentials"}, "ground_state": {"method": "r²SCAN+rVV10", "program": "our DFT code", "energy_above_hull_meV_per_atom": 39, "magnetic_order": "ferromagnetic", "kind_of_order_is_decided_in_this_method": false}, "notes_on_the_results": {"notes": ["The remaining notes are on the crystal's structure and ground state.", "The magnetic order is undecided, since the lowest states are too close to rank with confidence.", "The gap depends on the order: in r²SCAN+rVV10 and on the same k-points, another state, with opposed spins and no net moment, has a gap that is 0.06 eV wider."]}, "run_times": {"this_property": ["Our DFT code, r²SCAN+rVV10 single point with Bader charges (14 atoms, 120 k-points, spin-polarised): 58 s on 16 vCPUs (AMD EPYC)."]}}